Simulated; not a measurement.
{"formula": "CaLaPd5Ge2", "space_group": "P4/mmm", "property": "orbital make-up of the electronic states", "method": {"name": "r²SCAN, with Löwdin's projections of the states", "program": "our DFT code", "known_error": "In our tests on 61 crystals, our DFT code and VASP agreed within 0.05 eV on a centre and 1 point on a share nine times in ten, but another choice of orbitals often changes a share by 10 to 60% of itself, and typically moves a centre by 0.1 eV, or by 0.3 for an early metal's d and 0.7 for a metal's p."}, "notes": ["Our DFT code projects the states on free atoms' orbitals, made orthogonal by Löwdin's method, and our own script averages over energy, so counts and shares are approximate.", "A shell's centre is the mean energy of the middle 80% of its filled states, over all its element's atoms, and its marks are the means around their 10% and 90% points. Its count includes its share of the bonds, so a formally empty shell has one too.", "Energies are from the Fermi level, and states are counted down to −12 eV, or −17 for La 5d, Ge 4s and Ge 4p. A shell may have gaps between its marks, so its centre is a mean and needn't be a level. Weight in a distant band can pull a mark far out, and the centre too.", "Densities of states are of both spins, and are converged to about 5%, except beside narrow peaks and in dips. Those at the Fermi level are averaged over about 0.1 eV, so beside a steep edge they take in its tail.", "The rest of the states lies in shells that aren't named, such as most elements' outer s, or in no orbital, as between the atoms. Most metals' empty p shells aren't projected on, so their neighbours' counts and shares take in part of that weight.", "The empty d shell of Ca is projected on for the shares, and not for the counts.", "The d shells of Ca and La are wide enough to take in part of the neighbours' states, so their weight in the filled states and at the Fermi level can be too high.", "The f shell of La is empty in the free atom, so its count is mixed in from other states, and its weight in the filled states and at the Fermi level depends much on the projection."], "structure": {"cell": {"a": 4.291, "c": 9.135}, "sites": [["Ca", "1a", 0, 0, 0], ["La", "1b", 0, 0, 0.5], ["Pd", "1d", 0.5, 0.5, 0.5], ["Pd", "4i", 0, 0.5, 0.2707], ["Ge", "2h", 0.5, 0.5, 0.137]], "relaxed_in": "r²SCAN", "starting_structure": "a calculated one from the Alexandria database"}, "values": {"filled_shells": {"La 5d": {"electrons_per_atom": 2.1, "centre_eV": -3.11, "lower_mark_eV": -4.9, "upper_mark_eV": -0.7}, "La 4f": {"electrons_per_atom": 0.2, "centre_eV": -2.83, "lower_mark_eV": -4.2, "upper_mark_eV": -0.8}, "Pd 4d": {"electrons_per_atom": 9.3, "centre_eV": -3.3, "lower_mark_eV": -4.7, "upper_mark_eV": -2.0}, "Ge 4s": {"electrons_per_atom": 1.4, "centre_eV": -9.33, "lower_mark_eV": -10.8, "upper_mark_eV": -3.9}, "Ge 4p": {"electrons_per_atom": 3.1, "centre_eV": -3.44, "lower_mark_eV": -6.1, "upper_mark_eV": -0.5}}, "states_at_the_fermi_level_per_eV_per_atom": 0.4, "mean_states_per_eV_per_atom_in_ranges_from_the_fermi_level": {"−1.5 to 0 eV": 0.36, "−0.3 to 0 eV": 0.46, "0 to 0.3 eV": 0.38, "0 to 1.5 eV": 0.31}, "shares_at_the_fermi_level_percent": {"Ge 4p": 32, "Pd 4d": 27, "Ca 3d": 10, "La 5d": 8, "Ge 4s": 2, "La 4f": 1, "the rest": 20}, "states_at_the_fermi_level_per_eV_per_atom_of_its_element": {"Ca 3d": 0.37, "La 5d": 0.28, "La 4f": 0.041, "Pd 4d": 0.2, "Ge 4s": 0.031, "Ge 4p": 0.57}}, "ground_state": {"method": "r²SCAN", "program": "our DFT code", "energy_above_hull_meV_per_atom": 40, "magnetic_order": "none"}, "notes_on_the_results": {"notes": ["Within 1.5 eV of the Fermi level the density of states, per eV and atom and averaged over about 0.1 eV, is highest (0.50) at the upper end of that range. Within 1.5 eV of the Fermi level it is lowest (0.13) at +1.00 eV."]}, "run_times": {"this_property": ["Our DFT code, r²SCAN single point with density of states, 2 runs (9 atoms, 256 k-points, 1,800-point k-mesh for the density of states): 15 to 16 s each on 16 vCPUs (AMD EPYC).", "Of these, the runs added for the analysis of the shells (methods run: r²SCAN) used 4.0 vCPU-minutes.", "Of these, the runs added for the analysis of the Fermi level (methods run: r²SCAN) used 4.3 vCPU-minutes.", "A calculation may also rest on runs that weren't added for it."]}}